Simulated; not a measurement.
{"formula": "P3Te2O12", "space_group": "R-3", "property": "relaxed structure and formation energy", "method": {"name": "r²SCAN", "program": "dft", "known_error": "On oxides and halides in our tests, it missed measured formation enthalpies by 0.07 eV per atom and volumes by 1% on average. Its competing phases and elements may have used any of our builds. Put on one zero, their energies agreed within 0.13 meV per atom in nine of ten, but about one magnetic run in fifty ended in another state."}, "notes": ["A learned potential took the relaxation's first steps, and DFT finished it. No distortion of lower symmetry was looked for, except any that an order of spins or orbitals brings, so the crystal may be unstable against one.", "The values with spin–orbit coupling rest on a further run, with no atom moved and the spins started along c. All the others leave it out.", "A label such as Te1 counts that element's sites, in the structure's order.", "Our list of phases has no other structure of this formula, so none was compared.", "The relaxed crystal is itself among the listed phases, one from the Materials Project.", "Its gap is called direct or indirect in the zone of the magnetic cell, which is twice as large as the crystal's primitive cell and folds its bands.", "r²SCAN can choose the wrong magnetic order, or give one to a crystal that really has none."], "caution": "Some of these results are doubtful; see the notes after them.", "structure": {"cell": {"a": 8.611, "c": 21.924}, "sites": [["P", "18f", 0.0021, 0.3023, 0.2537], ["Te", "6c", 0, 0, 0.1579], ["Te", "6c", 0, 0, 0.3623], ["O", "18f", 0.0185, 0.7596, 0.6814], ["O", "18f", 0.0341, 0.1945, 0.5799], ["O", "18f", 0.0771, 0.2284, 0.8938], ["O", "18f", 0.0856, 0.2134, 0.2126]], "relaxed_in": "r²SCAN", "before_relaxation": {"source": "a calculated one from the Materials Project", "space_group": "R-3", "cell": {"a": 8.589, "c": 21.937}, "sites": [["P", "18f", 0.0022, 0.3025, 0.2535], ["Te", "6c", 0, 0, 0.1576], ["Te", "6c", 0, 0, 0.3616], ["O", "18f", 0.0188, 0.7609, 0.6818], ["O", "18f", 0.0341, 0.1944, 0.5804], ["O", "18f", 0.0757, 0.2272, 0.8939], ["O", "18f", 0.0848, 0.2136, 0.2123]]}}, "values": {"formation_energy_eV_per_atom": -1.734, "energy_above_hull_meV_per_atom": 57, "cohesive_energy_eV_per_atom": 4.6, "band_gap_eV": 0.61, "gap_is_direct": true, "least_direct_gap_eV": 0.61, "density_g_per_cm3": 3.82, "volume_Å3_per_atom": 13.8, "magnetic_order": "antiferromagnetic", "kind_of_order_is_decided_in_this_method": false, "net_moment_μB_per_formula_unit": 0.0, "formation_energy_with_spin_orbit_eV_per_atom": -1.725, "band_gap_with_spin_orbit_eV": 0.61, "dimensions_of_bonding": 3, "is_polar": false, "nearest_neighbours_Å": {"P–O": 1.5, "Te–O": 2.0}, "neighbours": {"P": "4 O at 1.50 to 1.57 Å", "Te1": "6 O (3 at 2.00 and 3 at 2.07 Å) [TeO₆ octahedron]", "Te2": "6 O (3 at 2.00 and 3 at 2.36 Å)", "O1": "1 P at 1.50 Å and 1 Te at 2.36 Å (P–O–Te 131°)", "O2, O3 and O4": "1 P at 1.54 to 1.57 Å and 1 Te at 2.00 to 2.07 Å (P–O–Te 128 to 149°)"}, "lowest_mixture_of_other_formulas": [{"formula": "P2TeO7", "space_group": "P-1", "share_of_atoms": 0.588, "formation_energy_eV_per_atom": -1.905, "structure_is_from": "our own calculations"}, {"formula": "P2Te2O9", "space_group": "Cc", "share_of_atoms": 0.382, "formation_energy_eV_per_atom": -1.753, "structure_is_from": "the Materials Project"}, {"formula": "O2", "space_group": "C2/m", "share_of_atoms": 0.029, "formation_energy_eV_per_atom": -0.028, "structure_is_from": "the Materials Project"}], "energy_above_that_mixture_meV_per_atom": 57}, "notes_on_the_results": {"notes": ["The hull is built from a list of measured and predicted phases of these elements, in the same method. Most of those were relaxed by a learned potential and then loosely by DFT, which in a few left the potential's cell as it was. Unlike the crystal, the competing phases and elements weren't searched for opposed orders of spins that no one atom holds, which could lower some of them.", "Another order may be lowest once the structure distorts, so the kind of order isn't decided.", "The formation energy is relative to black P (measured enthalpies usually start from red P or else from white P, which lies higher), trigonal Te and O₂ molecules.", "Each spin is spread over several atoms or lies between them. The spin density's absolute value adds up to 1.11 μB per formula unit, and the moments within atomic spheres, without their signs, to 0.75. The state that counts as parallel spins has a net moment of 1.00 μB per formula unit.", "Where a spin is spread over several atoms, as here, the gap in r²SCAN was typically about half of HSE06's in our tests.", "By the formula's charges, its Te has a partly filled s shell, so in the real crystal those ions may split into two valences, and have no moments. In our tests the lowest forms of BaBiO₃, SrBiO₃ and BiO₂ had two Bi sites and no moments.", "In a separate calculation of its elastic constants, with parallel spins, a strained cell relaxed to 0.6 meV per atom below this state, so the crystal would distort."]}, "run_times": {"relaxation_and_ground_state": ["The learned potential PET-MAD, first guess at the structure, which DFT may not use (34 atoms): 11 s on 4 vCPUs (Intel Xeon).", "r²SCAN single point, 8 runs: from 10 s (34 atoms, 25 k-points, spin-polarised) to 4.0 min (68 atoms, 64 k-points, spin-polarised) on 16 vCPUs, summing to 12 min.", "r²SCAN single point, 12 runs: from 13 s (34 atoms, 3×3×3 k-mesh, light settings) to 5.5 min (68 atoms, 16 k-points, spin-polarised, light settings) on 4 vCPUs, summing to 24 min.", "r²SCAN relaxation, 3 runs (34 atoms): from 17 s (98 k-points, 2 steps) to 48 s (50 k-points, spin-polarised, 11 steps) on 16 vCPUs (AMD EPYC), summing to 90 s.", "r²SCAN single point (34 atoms, 32 k-points, spin-polarised, light settings): 8 s on 16 vCPUs (AMD EPYC).", "r²SCAN single point with band energies, 2 runs (68 atoms, 49 k-points, spin-polarised): 77 s (bands at 3 k-points) and 2.2 min (bands at 51 k-points) on 16 vCPUs (Intel Xeon).", "r²SCAN single point with band energies (68 atoms, 16 k-points, bands at 7 k-points, spin-polarised): 1.7 min on 4 vCPUs (Intel Xeon).", "r²SCAN+SOC single point with band energies (68 atoms, 16 k-points, bands at 7 k-points): 13 min on 16 vCPUs (Intel Xeon).", "Together these used 9.9 vCPU-hours."]}}